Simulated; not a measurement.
{"formula": "Ba8AgO2", "space_group": "C2/c", "property": "relaxed structure and formation energy", "method": {"name": "r²SCAN+rVV10", "program": "dft", "known_error": "On crystals of molecules or chains in our tests, it missed measured formation enthalpies by 0.07 eV per atom and volumes by 3% on average. Its competing phases and elements may have used any of our builds. Put on one zero, their energies agreed within 0.13 meV per atom in nine of ten, but about one magnetic run in fifty ended in another state."}, "notes": ["A learned potential took the relaxation's first steps, and DFT finished it. No distortion of lower symmetry was looked for, except any that an order of spins or orbitals brings, so the crystal may be unstable against one.", "The hull is built from a list of measured and predicted phases of these elements, in the same method. Most of those were relaxed by a learned potential and then loosely by DFT, which in a few left the potential's cell as it was.", "In our tests the cohesive energies of 22 transition metals missed by 0.4 eV per atom on average, and a compound carries its elements' errors in proportion.", "The states at the Fermi level are averaged over about 0.1 eV.", "A label such as Ba1 counts that element's sites, in the structure's order.", "The formation energy is relative to bcc Ba, fcc Ag and O₂ molecules.", "Our list of phases has no other structure of this formula, so none was compared.", "r²SCAN+rVV10 can give a metal moments that are too large, or that the real one lacks, and can choose the wrong order."], "caution": "Some of these results are doubtful; see the notes after them.", "structure": {"cell": {"a": 21.65, "b": 9.412, "c": 14.663, "beta": 131.44}, "sites": [["Ba", "8f", 0.0583, 0.239, 0.1654], ["Ba", "8f", 0.0944, 0.2564, 0.6992], ["Ba", "8f", 0.1515, 0.4766, 0.5231], ["Ba", "8f", 0.1651, 0.04, 0.5385], ["Ag", "4e", 0, 0.9721, 0.25], ["O", "8f", 0.0928, 0.2543, 0.5254]], "relaxed_in": "r²SCAN+rVV10", "before_relaxation": {"source": "a calculated one from the Alexandria database", "space_group": "C2/c", "cell": {"a": 21.892, "b": 9.426, "c": 15.077, "beta": 132.3}, "sites": [["Ba", "8f", 0.0615, 0.242, 0.1721], ["Ba", "8f", 0.0931, 0.2549, 0.7003], ["Ba", "8f", 0.1559, 0.475, 0.529], ["Ba", "8f", 0.1642, 0.0374, 0.5396], ["Ag", "4e", 0, 0.9775, 0.25], ["O", "8f", 0.0901, 0.2563, 0.5277]]}}, "values": {"formation_energy_eV_per_atom": -1.046, "energy_above_hull_meV_per_atom": 27, "cohesive_energy_eV_per_atom": 3.47, "band_gap_eV": 0.0, "states_at_fermi_level_per_eV_per_atom": 0.79, "unenhanced_sommerfeld_coefficient_mJ_per_K2_per_mol_of_atoms": 1.87, "density_g_per_cm3": 3.67, "volume_Å3_per_atom": 50.91, "magnetic_order": "ferromagnetic", "kind_of_order_is_decided_in_this_method": false, "net_moment_μB_per_formula_unit": 0.74, "dimensions_of_bonding": 1, "is_polar": false, "nearest_neighbours_Å": {"Ba–O": 2.46, "Ba–Ag": 3.33}, "neighbours": {"Ba1": "1 O at 2.54 Å and 1 Ag at 3.39 Å (O–Ba–Ag 86°)", "Ba2": "1 O at 2.53 Å and 1 Ag at 3.37 Å (O–Ba–Ag 128°)", "Ba3": "1 O at 2.46 Å", "Ba4": "1 O at 2.48 Å and 1 Ag at 3.33 Å (O–Ba–Ag 88°)", "Ag": "6 Ba (2 at 3.33, 2 at 3.37 and 2 at 3.39 Å) [octahedron, angles 75 to 101°]", "O": "4 Ba at 2.46 to 2.54 Å [OBa₄ tetrahedron, angles 105 to 113°]"}, "lowest_mixture_of_other_formulas": [{"formula": "Ba", "share_of_atoms": 0.455}, {"formula": "BaO", "space_group": "Fm-3m", "share_of_atoms": 0.364, "formation_energy_eV_per_atom": -2.831, "structure_is_from": "the Materials Project"}, {"formula": "BaAg", "space_group": "Pnma", "share_of_atoms": 0.182, "formation_energy_eV_per_atom": -0.242, "structure_is_from": "the Materials Project"}], "energy_above_that_mixture_meV_per_atom": 27}, "notes_on_the_results": {"notes": ["A rougher run with slight opposed spins ended close enough in energy to parallel spins that those may not be the lowest, so the kind of order isn't decided.", "The strongest bonds, judged by their lengths, form chains, and the shortest contact between those is Ba–Ba at 4.60 Å.", "The Ba–Ba contact of 4.60 Å isn't counted as a bond, but is at most 5% longer than the bonds in Ba metal, so the crystal's bonding may well be three-dimensional after all."]}, "run_times": {"relaxation_and_ground_state": ["The learned potential PET-MAD, first guess at the structure, which DFT may not use (22 atoms): 15 s on 4 vCPUs (Intel Xeon).", "r²SCAN+rVV10 single point, 4 runs (22 atoms): from 75 s (36 k-points, spin-polarised, light settings) to 2.1 min (36 k-points, light settings) on 4 vCPUs, summing to 6.5 min.", "r²SCAN+rVV10 relaxation, 3 runs (22 atoms): from 4 s (96 k-points, 3 steps) to 9 s (45 k-points, spin-polarised, 8 steps) on one H100 GPU, summing to 20 s.", "r²SCAN+rVV10 relaxation (22 atoms, 45 k-points, 6 steps): 32 s on 16 vCPUs (AMD EPYC).", "r²SCAN+rVV10 single point, 2 runs (spin-polarised, light settings): 82 s (22 atoms, 36 k-points) and 2.3 min (44 atoms, 18 k-points) on 16 vCPUs (AMD EPYC).", "r²SCAN+rVV10 single point, 2 runs (44 atoms, 18 k-points, spin-polarised, light settings): 6 to 7 s each on one H100 GPU.", "r²SCAN+rVV10 single point with band energies (22 atoms, 96 k-points, bands at 83 k-points, spin-polarised): 2.4 min on 16 vCPUs (AMD EPYC).", "Together these used 2.2 vCPU-hours and 33 s of an H100."]}}